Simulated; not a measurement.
{"formula": "VO2", "space_group": "C2/m", "property": "surface energy and work function", "of": {"face": "(0 0 1)", "termination": "O, with O at 0.18 Å and V at 0.38 Å beneath it as cut"}, "method": {"name": "r²SCAN on a slab", "program": "dft"}, "notes": ["The cut breaks 18.2 V–O (1.96 to 2.40 Å) bonds per nm², for the two new faces together.", "The slab is bare and stoichiometric. A learned potential (PET-OMat) chose its cut and starting positions, from which r²SCAN relaxed it.", "The remaining notes are on the crystal's structure and ground state.", "Without a U, r²SCAN can turn an insulating oxide or halide with moments into a metal.", "r²SCAN can give a metal moments that are too large, or that the real one lacks, and can choose the wrong order."], "caution": "Some of these results are doubtful; see the notes after them.", "structure": {"cell": {"a": 11.998, "b": 3.655, "c": 6.439, "beta": 106.64}, "sites": [["V", "4i", 0.1012, 0, 0.1896], ["V", "4i", 0.1927, 0, 0.7706], ["O", "4i", 0.0607, 0, 0.8715], ["O", "4i", 0.1346, 0, 0.5068], ["O", "4i", 0.2693, 0, 0.1582], ["O", "4i", 0.3624, 0, 0.7905]], "relaxed_in": "r²SCAN", "starting_structure": "a measured one from the Crystallography Open Database", "slab": {"atoms": 24, "thickness_A": 12.3, "surface_cell": {"a": 3.66, "b": 6.27, "gamma": 106.9}}}, "values": {"surface_energy_J_per_m2": null, "work_function_eV": null}, "ground_state": {"method": "r²SCAN", "program": "dft", "energy_above_hull_meV_per_atom": 0, "magnetic_order": "ferromagnetic"}, "notes_on_the_results": {"notes": ["The slab, or the cell that it's set against, may not have kept the crystal's state of spins and orbitals. So its figures are unreliable, and none is given as a value.", "In r²SCAN+U (U = 1 eV on V) the crystal is a metal. Here it's relaxed and cut without the U, which our slabs keep only for closed shells, or for magnets with a clear gap. The slab's d or f electrons may still have settled in other orbitals than the crystal's, which isn't checked directly."], "on_the_method": {"known_error": "None applies, since it gives no value."}}, "run_times": {"this_property": ["The learned potential PET-OMat, first guess at the structure, which DFT may not use (12 atoms): 8 s on 4 vCPUs (Intel Xeon).", "The learned potential PET-OMat, screening and relaxations of candidate slabs, 3 runs (at most 96 atoms): from 75 s (1 face) to 5.4 min (14 faces) on 16 vCPUs, summing to 8.3 min.", "r²SCAN relaxation in a fixed cell, 4 runs (spin-polarised, cell with vacuum): from 28 s (24 atoms, 60 k-points, 7 steps) to 5.1 min (72 atoms, 24 k-points, 13 steps) on 16 vCPUs (AMD EPYC), summing to 7.9 min.", "r²SCAN single point, 4 runs (spin-polarised, cell with vacuum): from 35 s (24 atoms, 135 k-points) to 3.2 min (72 atoms, 45 k-points) on 16 vCPUs (AMD EPYC), summing to 5.7 min.", "r²SCAN single point, 2 runs (12 atoms, spin-polarised): 5 s (1,485 k-points) and 5 s (1,620 k-points) on one H100 GPU.", "r²SCAN single point (12 atoms, 1,620 k-points, spin-polarised): 2.0 min on 4 vCPUs (AMD EPYC 9R45).", "Together these used 6.0 vCPU-hours and 9 s of an H100.", "These runs were for 4 cuts of its faces together."]}}